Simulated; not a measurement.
{"formula": "CoTi(SO4)3", "space_group": "Cc", "property": "magnetic ground state among collinear orders", "method": {"name": "r²SCAN+U (U = 2.3 eV on Co and 1.4 eV on Ti)", "program": "dft", "known_error": "On oxides and halides with a U in our tests, it told rightly whether a magnet has a net moment or is an antiferromagnet in 158 of 184, missed measured ordered moments by 0.3 μB on average, and gave an order to 10 of 11 that really have none. Its competing phases and elements may have used one too. Put on one zero, their energies agreed within 0.13 meV per atom in nine of ten, but about one magnetic run in fifty ended in another state."}, "notes": ["The moments are spins alone, and a site's is that within a sphere whose radius is about 0.4 of its atom's shortest bond.", "In our tests on oxides, the gap in r²SCAN with a U missed measured ones by 0.5 eV on average, and was about as often too wide as too narrow.", "With a U, an order of the d orbitals can distort a crystal far more than it really does."], "caution": "Some of these results are doubtful; see the notes after them.", "values": {"magnetic_order": "antiferromagnetic", "kind_of_order_is_decided_in_this_method": true, "net_moment_μB_per_formula_unit": 0.0, "site_moments_μB": {"Co": [2.65, -2.65]}, "list_of_orders": [{"order": "the ground state's order (spins opposed in all of the Co–Co pairs at 6.14 Å and all at 6.18 Å)", "energy_meV_per_magnetic_atom": -1.7}, {"order": "spins opposed in half of the Co–Co pairs at 6.14 Å and all at 6.18 Å", "energy_meV_per_magnetic_atom": -1.3}, {"order": "spins opposed in all of the Co–Co pairs at 6.14 Å and half at 6.18 Å", "energy_meV_per_magnetic_atom": -1.2}, {"order": "spins opposed in none of the Co–Co pairs at 6.14 Å and all at 6.18 Å", "energy_meV_per_magnetic_atom": -0.9}, {"order": "parallel spins", "energy_meV_per_magnetic_atom": 0}]}, "structure": {"cell": {"a": 14.336, "b": 8.211, "c": 9.217, "beta": 121.42}, "sites": [["Co", "4a", 0, 0.2469, 0], ["Ti", "4a", 0.1959, 0.2499, 0.5853], ["S", "4a", 0.1009, 0.0404, 0.7925], ["S", "4a", 0.2399, 0.3956, 0.2905], ["S", "4a", 0.452, 0.1109, 0.7898], ["O", "4a", 0.0155, 0.06, 0.1607], ["O", "4a", 0.0395, 0.2932, 0.4375], ["O", "4a", 0.0566, 0.1707, 0.8436], ["O", "4a", 0.1673, 0.2804, 0.1617], ["O", "4a", 0.1702, 0.1106, 0.7302], ["O", "4a", 0.1797, 0.0617, 0.4431], ["O", "4a", 0.2076, 0.434, 0.725], ["O", "4a", 0.2263, 0.3896, 0.4417], ["O", "4a", 0.3507, 0.21, 0.7322], ["O", "4a", 0.3526, 0.369, 0.3412], ["O", "4a", 0.439, 0.0476, 0.3439], ["O", "4a", 0.474, 0.1008, 0.6534]], "relaxed_in": "r²SCAN+U (U = 2.3 eV on Co and 1.4 eV on Ti)", "starting_structure": "a guess, made by putting other elements into another crystal's structure, and relaxing or resizing it with learned potentials"}, "ground_state": {"method": "r²SCAN+U", "program": "dft", "energy_above_hull_meV_per_atom": 0}, "notes_on_the_results": {"notes": ["By their coarse meshes of k-points, the list's energies can be several meV off.", "The crystal's relaxation began in space group R3c with 34 atoms in the primitive cell, and didn't keep that symmetry.", "Spins are opposed in all of the Co–Co pairs at 6.14 Å and in all at 6.18 Å. The spins form alternating (001) layers, 3.9 Å apart. With its spins parallel, the net moment is 3.00 μB per formula unit, which counts the spin outside the spheres too.", "This is the lowest state found from ten collinear starts. The list's distances and energies, per Co, are from rougher runs with fewer k-points, on the structure relaxed from parallel spins. With the full k-points, and relaxed only where that promised a gain, this state lies 1.7 meV per Co below parallel spins. Relaxing this order promised next to no gain, so its structure is the one to which the parallel start relaxed. The list leaves out further states, from −0.8 up.", "The electrons with a U may settle in several states, and this is the lowest that a search found in this cell. The orbitals with a U have less symmetry than the starting structure, and the atoms were free to follow. A run that starts from free atoms' orbitals, with high parallel spins, ends instead in a metal. Before DFT's relaxation, which may have begun from a structure that a learned potential had relaxed, that lies 52 meV per atom above the lowest state that a search of the orbitals finds."]}}